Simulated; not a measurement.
{"formula": "TiV2W", "space_group": "P4/mmm", "property": "magnetic ground state among collinear orders", "method": {"name": "r²SCAN", "program": "dft", "known_error": "On metals of V to Ni other than oxides and halides in our tests, it told rightly whether a magnet has a net moment or is an antiferromagnet in 82 of 96, made strong magnets' net moments 14% too large on average, and gave moments to 13 of 22 that have no magnetic order. Its competing phases and elements may have used any of our builds. Put on one zero, their energies agreed within 0.13 meV per atom in nine of ten, but about one magnetic run in fifty ended in another state."}, "notes": ["The moments are spins alone, and a site's is that within a sphere whose radius is about 0.4 of its atom's shortest bond.", "The values with spin–orbit coupling rest on a further run, with no atom moved and the spins started along c. All the others leave it out.", "Moments that are too large can reverse the polarisation's sign, as they do in iron.", "In our tests r²SCAN made most magnetic metals' net moments too large, a few by over half. A weak moment can be several times too large, and even a large one may not be real."], "caution": "Some of these results are doubtful; see the notes after them.", "values": {"magnetic_order": "ferromagnetic", "kind_of_order_is_decided_in_this_method": false, "net_moment_μB_per_formula_unit": 2.48, "magnetisation_T": 0.49, "site_moments_μB": {"Ti": 0.54, "V": 0.89, "W": -0.28}, "spin_polarisation_at_fermi_level_percent": -24, "with_spin_orbit": {"sizes_of_spin_moments_μB": {"Ti": 0.54, "V": 0.88, "W": 0.27}, "net_spin_moment_μB_per_formula_unit": 2.45}, "without_it_on_the_same_k_points": {"sizes_of_spin_moments_μB": {"Ti": 0.54, "V": 0.89, "W": 0.28}, "net_spin_moment_μB_per_formula_unit": 2.46}, "list_of_orders": [{"order": "spins opposed in all of the V–V pairs at 3.09 Å, all at 3.12 Å and none at 4.37 Å (no moment on Ti and 1.1 μB on V)", "energy_meV_per_magnetic_atom": -0.7}, {"order": "parallel spins", "energy_meV_per_magnetic_atom": 0}, {"order": "spins opposed in half of the V–V pairs at 3.09 Å, all at 3.12 Å and half at 4.37 Å (no moment on Ti)", "energy_meV_per_magnetic_atom": 2.9}, {"order": "spins opposed in half of the V–V pairs at 3.09 Å, all at 3.12 Å and all at 4.37 Å (no moment on Ti)", "energy_meV_per_magnetic_atom": 3.6}]}, "structure": {"cell": {"a": 4.368, "c": 3.122}, "sites": [["Ti", "1a", 0, 0, 0], ["V", "2e", 0, 0.5, 0.5], ["W", "1c", 0.5, 0.5, 0]], "relaxed_in": "r²SCAN", "starting_structure": "a calculated one from the Alexandria database"}, "ground_state": {"method": "r²SCAN", "program": "dft", "energy_above_hull_meV_per_atom": 46}, "notes_on_the_results": {"notes": ["By their coarse meshes of k-points, the list's energies can be several meV off.", "The polarisation is averaged over about 0.1 eV, and is negative since it favours the minority spin.", "Another structure of this formula, one built by analogy with a form of TiWMn₂, in space group Fm-3m, lies 21 meV per atom below the crystal.", "The magnetic order is undecided, since the lowest states are too close to rank with confidence. One of them has opposed spins and no net moment, and the values are for another. The opposed moments on W are too small to count in the order's name, and over 0.5 μB they would make it ferrimagnetic.", "This is the lowest state found from 11 collinear starts. The list's distances and energies, per Ti or V atom, are from rougher runs with fewer k-points, on the structure relaxed from parallel spins. With the two compared states relaxed and with the full k-points, the best other state lies 0.5 meV per Ti or V atom higher. The list leaves out further states, from +24 up."]}}